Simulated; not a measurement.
{"formula": "C28H28CoN2O12", "space_group": "P-1", "property": "magnetic ordering temperature, exchange couplings and magnons", "method": {"name": "r²SCAN+rVV10 fit to collinear orders' energies, with a classical Monte Carlo", "program": "The DFT code and UppASD 6.0.2", "known_error": "On insulators in our tests, it came within a quarter of the measured ordering temperature for 8 of 17, and was mostly too high."}, "notes": ["These values belong to the calculated collinear order, which may well not be the real one, and another order would have others.", "The couplings are from the energies of collinear orders, with the relaxed crystal held. 12 runs were made, in cells of up to 142 atoms. The k-meshes have 8 to 12 points.", "The remaining notes are on the crystal's structure and ground state.", "Without a U, the gap in r²SCAN+rVV10 of a compound with moments on an open d shell can be several times too narrow.", "r²SCAN+rVV10 can choose the wrong magnetic order, or give one to a crystal that really has none."], "caution": "Some of these results are doubtful; see the notes after them.", "values": {"curie_temperature_K": null}, "structure": {"cell": {"a": 7.37, "b": 7.73, "c": 10.75, "alpha": 89.87, "beta": 82.28, "gamma": 85.03}, "sites": [["N", "2i", 0.4701, 0.7605, 0.1957], ["H", "2i", 0.0081, 0.8609, 0.7937], ["H", "2i", 0.0658, 0.6196, 0.1044], ["H", "2i", 0.0833, 0.1522, 0.4823], ["H", "2i", 0.0989, 0.4186, 0.1027], ["H", "2i", 0.1439, 0.7481, 0.8676], ["H", "2i", 0.1918, 0.3786, 0.3371], ["H", "2i", 0.1996, 0.4495, 0.7934], ["H", "2i", 0.2703, 0.8902, 0.5313], ["H", "2i", 0.3091, 0.6752, 0.6509], ["H", "2i", 0.349, 0.2171, 0.9684], ["H", "2i", 0.4051, 0.5112, 0.2314], ["H", "2i", 0.4195, 0.1033, 0.3866], ["H", "2i", 0.441, 0.4205, 0.9477], ["H", "2i", 0.4536, -0.0104, 0.8314], ["Co", "1a", 0, 0, 0], ["C", "2i", 0.0792, 0.1393, 0.7342], ["C", "2i", 0.1359, 0.2658, 0.5185], ["C", "2i", 0.1371, 0.2832, 0.6477], ["C", "2i", 0.1987, 0.3932, 0.4368], ["C", "2i", 0.1971, 0.434, 0.6935], ["C", "2i", 0.2588, 0.562, 0.6122], ["C", "2i", 0.2621, 0.543, 0.4825], ["C", "2i", 0.331, 0.6788, 0.3973], ["C", "2i", 0.3335, 0.8503, 0.4376], ["C", "2i", 0.3764, 0.7867, 0.9848], ["C", "2i", 0.4002, 0.639, 0.2729], ["C", "2i", 0.4132, 0.9708, 0.3569], ["C", "2i", 0.4814, 0.9235, 0.2355], ["C", "2i", 0.4734, 0.2812, 0.9371], ["O", "2i", 0.0126, 0.7907, 0.8725], ["O", "2i", 0.0378, 0.0026, 0.6862], ["O", "2i", 0.0798, 0.1648, 0.8513], ["O", "2i", 0.1617, 0.5244, 0.0911], ["O", "2i", 0.269, 0.9132, 0.0309], ["O", "2i", 0.3786, 0.7162, 0.8798]], "relaxed_in": "r²SCAN+rVV10", "starting_structure": "a measured one from the Crystallography Open Database"}, "ground_state": {"method": "r²SCAN+rVV10", "program": "dft", "energy_above_hull_meV_per_atom": 163, "magnetic_order": "ferromagnetic", "kind_of_order_is_decided_in_this_method": false}, "notes_on_the_results": {"notes": ["The fit is too poor for any of the figures below to be given as a value. Such a misfit comes from couplings of more than two spins, from orbitals that are filled differently in different orders, or from longer couplings than could be fitted.", "They are fitted to E = −Σ J e·e over pairs of unit vectors, so a positive J favours parallel spins. There are 3 couplings, out to 10.7 Å, which take in those of longer bonds. Of the couplings, 1 is too small to tell from none, and taken as none. The fit misses the energies by 0.00 meV per spin, where those energies span 0.02 meV per spin. The spins are Co 3.0 μB, by the orders' net moments.", "No coupling reaches 0.01 meV, so its spins are as good as free, and there are no values.", "The remaining notes are on the crystal's structure and ground state.", "Its volume ends 5% smaller than in the measured structure from which it began. The calculation leaves out thermal and zero-point expansion.", "The magnetic order is undecided, since the lowest states are too close to rank with confidence. The spins lie 7.4 Å or more apart and hardly couple, so they would be paramagnetic at all but the lowest temperatures."]}, "run_times": {"this_property": ["r²SCAN+rVV10 single point, 12 runs (142 atoms, spin-polarised): from 36 s (8 k-points) to 63 s (12 k-points) on 16 vCPUs (AMD EPYC), summing to 10 min."]}}